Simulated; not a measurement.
{"formula": "HfTi4Ru", "space_group": "C2/m", "property": "electric field gradients and quadrupole couplings", "method": {"name": "r²SCAN", "program": "dft", "known_error": "In our tests on 74 crystals, 83 quadrupole couplings of various elements lay typically 10% from the measured ones, and within 25% four times in five, though small ones can be far off."}, "notes": ["The gradients are for atoms at rest. Vzz is the tensor's principal value of largest size. A coupling is the size of eQVzz/h, for the isotope's tabulated quadrupole moment Q (Stone, IAEA, INDC(NDS)-0833, 2021). A site's number counts its element's sites in the structure's order.", "Spin–orbit coupling is left out, which can move the gradients at and beside Hf. In our tests it moved some heavy elements' by next to nothing, and Bi's in Bi₂Se₃ by over half."], "caution": "Some of these results are doubtful; see the notes after them.", "structure": {"cell": {"a": 9.741, "b": 4.518, "c": 5.548, "beta": 123.1}, "sites": [["Hf", "2a", 0, 0, 0], ["Ti", "4i", 0.2937, 0, 0.6478], ["Ti", "4i", 0.3475, 0, 0.1891], ["Ru", "2c", 0, 0, 0.5]], "relaxed_in": "r²SCAN", "starting_structure": "a calculated one from the Alexandria database"}, "values": {"sites": {"Hf": {"Vzz_1e21_V_per_m2": 13.0, "asymmetry": 0.42, "isotope": "177Hf", "quadrupole_coupling_size_MHz": 1063, "highest_NQR_line_MHz": 224}, "Ti1": {"Vzz_1e21_V_per_m2": -1.44, "asymmetry": 0.05, "Vzz_axis": "towards a neighbouring Ru", "isotope": "49Ti", "quadrupole_coupling_size_MHz": 8.6, "highest_NQR_line_MHz": 1.84}, "Ti2": {"Vzz_1e21_V_per_m2": -2.58, "asymmetry": 0.81, "Vzz_axis": "along b", "isotope": "49Ti", "quadrupole_coupling_size_MHz": 15.4, "highest_NQR_line_MHz": 3.07}, "Ru": {"Vzz_1e21_V_per_m2": 4.83, "asymmetry": 0.82, "isotope": "101Ru", "quadrupole_coupling_size_MHz": 53.7, "highest_NQR_line_MHz": 14.6}}}, "ground_state": {"method": "r²SCAN", "program": "dft", "energy_above_hull_meV_per_atom": 17, "magnetic_order": "none"}, "notes_on_the_results": {"notes": ["At Hf and Ru, a coarser mesh of k-points may change the gradient by up to a quarter, or by 0.04 × 10²¹ V/m² where it is small.", "Where the asymmetry is near 1, Vzz's sign and axis say little."]}, "run_times": {"this_property": ["r²SCAN single point with electric field gradients, 2 runs (6 atoms): 18 s (1,944 k-points) and 32 s (3,888 k-points) on 16 vCPUs (AMD EPYC)."]}}